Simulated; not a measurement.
{"formula": "Ti6CO2N3", "space_group": "C2/m", "property": "electric field gradients and quadrupole couplings", "method": {"name": "r²SCAN", "program": "dft", "known_error": "In our tests on 74 crystals, 83 quadrupole couplings of various elements lay typically 10% from the measured ones, and within 25% four times in five, though small ones can be far off."}, "notes": ["The gradients are for atoms at rest. Vzz is the tensor's principal value of largest size. A coupling is the size of eQVzz/h, for the isotope's tabulated quadrupole moment Q (Stone, IAEA, INDC(NDS)-0833, 2021). A site's number counts its element's sites in the structure's order."], "caution": "Some of these results are doubtful; see the notes after them.", "values": {"sites": {"Ti1": {"Vzz_1e21_V_per_m2": -4.71, "asymmetry": 0.12, "isotope": "49Ti", "quadrupole_coupling_size_MHz": 28.2, "highest_NQR_line_MHz": 6.02}, "Ti2": {"Vzz_1e21_V_per_m2": -4.35, "asymmetry": 0.2, "isotope": "49Ti", "quadrupole_coupling_size_MHz": 26.0, "highest_NQR_line_MHz": 5.55}, "C": {"Vzz_1e21_V_per_m2": -0.22, "asymmetry": 0.09}, "O": {"Vzz_1e21_V_per_m2": 0.16, "asymmetry": 0.89, "isotope": "17O", "quadrupole_coupling_size_MHz": 0.097, "highest_NQR_line_MHz": 0.026}, "N1": {"Vzz_1e21_V_per_m2": 1.48, "asymmetry": 0.06, "Vzz_axis": "towards a neighbouring Ti", "isotope": "14N", "quadrupole_coupling_size_MHz": 0.733, "highest_NQR_line_MHz": 0.561}, "N2": {"Vzz_1e21_V_per_m2": -0.92, "asymmetry": 0.27, "Vzz_axis": "towards a neighbouring Ti", "isotope": "14N", "quadrupole_coupling_size_MHz": 0.455, "highest_NQR_line_MHz": 0.372}}}, "structure": {"cell": {"a": 5.226, "b": 9.082, "c": 5.205, "beta": 109.43}, "sites": [["Ti", "4i", 0.232, 0, 0.739], ["Ti", "8j", 0.2464, 0.1579, 0.2661], ["C", "2a", 0, 0, 0], ["O", "4g", 0, 0.3321, 0], ["N", "2d", 0, 0.5, 0.5], ["N", "4h", 0, 0.1701, 0.5]], "relaxed_in": "r²SCAN", "starting_structure": "a calculated one from the Alexandria database"}, "ground_state": {"method": "r²SCAN", "program": "dft", "energy_above_hull_meV_per_atom": 14, "magnetic_order": "none"}, "notes_on_the_results": {"notes": ["By Löwdin's projections, N1's p orbital along the axis of Vzz holds 1.41 electrons, and the two across it 1.44 each on average; N2's p orbital along the axis of Vzz holds 1.44 electrons, and the two across it 1.43 each on average. These counts move charge from anions to cations, so they compare only between sites with like neighbours, and to about 0.03 electron. In our tests an imbalance of under 0.2 electron followed the gradient poorly.", "At Ti1, Ti2, C and O, a coarser mesh of k-points may change the gradient by up to a quarter, or by 0.04 × 10²¹ V/m² where it is small.", "Where the asymmetry is near 1, Vzz's sign and axis say little."]}, "run_times": {"this_property": ["r²SCAN single point with electric field gradients, 2 runs (12 atoms): 12 s (900 k-points) and 23 s (12×12×12 k-mesh) on 16 vCPUs (AMD EPYC).", "r²SCAN single point (12 atoms, 900 k-points): 16 s on 16 vCPUs (AMD EPYC).", "Together these used 14 vCPU-minutes."]}}